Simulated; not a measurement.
{"formula": "La6BO6N3", "space_group": "Cmcm", "property": "spin–orbit splittings at the band edges", "method": {"name": "r²SCAN with spin–orbit coupling", "program": "dft", "known_error": "In our tests on 11 semiconductors with no atom heavier than tellurium, r²SCAN's split-off energies were typically 5% under the measured ones (in Carrier and Wei, arXiv:cond-mat/0403409), while its gaps are usually too narrow, and its spin splittings have had only one test against measurement (Sakano et al., arXiv:1205.3005)."}, "notes": ["The bands, and so the gap, were made self-consistent with spin–orbit coupling, with no atom moved.", "The crystal has an inversion, which with time reversal keeps every level twofold, so no band's spins are split.", "Coordinates of k are in the reciprocal axes of the conventional cell.", "The remaining notes are on the crystal's structure and ground state.", "The gap in r²SCAN is typically 20 to 30% too narrow, by our tests."], "structure": {"cell": {"a": 3.671, "b": 25.01, "c": 10.969}, "sites": [["La", "4c", 0, 0.0479, 0.25], ["La", "4c", 0, 0.8009, 0.25], ["La", "8f", 0, 0.1872, 0.0689], ["La", "8f", 0, 0.4322, 0.0659], ["B", "4c", 0, 0.6406, 0.25], ["O", "4a", 0, 0, 0], ["O", "4c", 0, 0.4873, 0.25], ["O", "8f", 0, 0.1235, 0.6069], ["O", "8f", 0, 0.2827, 0.0916], ["N", "4c", 0, 0.6993, 0.25], ["N", "8f", 0, 0.389, 0.6341]], "relaxed_in": "r²SCAN", "starting_structure": "a measured one from the Crystallography Open Database"}, "values": {"r²SCAN_gap_without_the_coupling_eV": 1.37, "r²SCAN_gap_with_the_coupling_eV": 1.37, "valence_top_at": "Γ", "conduction_bottom_at": "zone-boundary point k = (0, 1, 0)", "valence_spin_splitting_meV": 0, "valence_spin_splitting_coefficient_α_eV_Å": 0, "conduction_spin_splitting_meV": 0, "conduction_spin_splitting_coefficient_α_eV_Å": 0}, "ground_state": {"method": "r²SCAN", "program": "dft", "energy_above_hull_meV_per_atom": 0, "magnetic_order": "none"}, "notes_on_the_results": {"notes": ["Without the coupling, neither edge is a threefold level that lies clear of the other bands, so no split-off energy is given."]}, "run_times": {"this_property": ["r²SCAN+SOC single point with band energies (32 atoms, 24 k-points, with a search for the band edges over many further k-points): 46 s on 16 vCPUs (AMD EPYC)."]}}